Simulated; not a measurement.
{"molecule": "YCl2(OSiMe3)", "what": "How dichloro(trimethylsiloxo)yttrium ionises, takes up an electron and breaks into ions, in the gas", "formula": "C3H9Cl2OSiY", "ligands": {"OSiMe3": "trimethylsiloxo"}, "about": "Each species is calculated as one molecule in vacuum, in its lowest form found. Molecules are chosen to fill series, and some have never been made.", "series": ["The ions of MCl2(OSiMe3), in the gas", "The ions of YCl2X, in the gas", "Ions by the loss of Cl from MCl2(OSiMe3), in the gas", "Ions by the loss of Cl from YCl2X, in the gas", "Ions by the loss of OSiMe3 from MCl2(OSiMe3), in the gas", "Ions by the loss of X from YCl2X, in the gas"], "method": {"program": "PySCF 2.15.1, with density fitting. Our own code converges most of its orbitals, by direct minimisation, moves the atoms, and does some of its sums in a faster order.", "structures": "Relaxed in ωB97X-D3(BJ) and def2-TZVP (def2-SVP on C and H past 12 atoms), with core potentials beyond Kr, and with diffuse s and p functions for an anion. Differences of its forces gave the harmonic vibrations. Hirshfeld's charges and spins rest on spherical, spin-restricted Hartree–Fock atoms in their ground configurations, with fractional fillings.", "search": "A neutral's shapes, conformers and spins were searched with the learned potential OrbMol-v2, and then with DFT. Each ion was relaxed in its likely spins, first in def2-SVP, from the neutral's structure, from forms that the potential proposed and, with up to 8 atoms, from stretched and bent ones. It's the lowest form that any start reached, even if its bonds changed. Other isomers weren't searched for, and may lie lower.", "energies": "Differences of single points on those structures, with all electrons and scalar relativity (X2C), in x2c-TZVPPall with diffuse s, p and d functions (on H, x2c-TZVPall with a diffuse s). Each electronic state is the lowest found in ωB97X-D3(BJ), and the other methods start from it. Open shells are unrestricted, and so is a singlet where that was found to lower it. The main method is ωB97M-V, whose VV10 term is added after convergence, and B2GP-PLYP is a double hybrid. Each species has the spin that is lowest in ωB97M-V, unless all three other functionals put another lower. PBE0, and r²SCAN more so, tend to spread a hole or an extra electron too widely, which makes such ions too stable. An anion counts only if it holds its electron, in ωB97M-V and at its own structure, since the energy of one that doesn't depends on the basis.", "CCSD(T)": "On BHandHLYP's determinant of the same state, in x2c-QZVPPall with diffuse s to f functions (on H, x2c-TZVPPall with diffuse s and p). The empty orbitals are cut to the natural ones with fillings over about 10⁻⁴, and MP2 adds the rest. The valence is correlated, with the outer core of groups 1 to 12 and the filled d shell of groups 13 and 14. It isn't extrapolated to a complete basis.", "shared_terms": "Every method's value includes the same spin–orbit shift, from two-component X2C with Boettger's screening, in a split-valence basis, with 30% exact and 70% non-collinear Slater exchange, whose spin part is scaled where a transition metal's spin would otherwise change. In tests that scaling itself lowered a state by up to 0.14 eV (2% of an ionisation energy), and which states had it isn't recorded. The shift can also miss much of a degenerate level's lowering, which matters most in small radicals of heavy metals. Adiabatic values and thresholds are for 0 K, with the same unscaled zero-point energies. Vertical ones have none. An affinity is positive where the anion lies below the neutral.", "neutrals_whose_search_was_refined_in_PBE0-D3(BJ)_in_dft": ["YCl2(OSiMe3)", "YCl2", "OSiMe3"]}, "checks_against_measurements": ["On 24 measured vertical ionisation energies of transition metals' compounds (d⁰ and d¹⁰ halides and oxides, metallocenes and two carbonyls), ωB97M-V is off by a mean of 0.22 eV (2.3%), which passes the limit of 5% that was set beforehand, as do its trends. It had no case like this one, so this counts as unchecked.", "On 23 measured adiabatic ionisation energies of transition metals' compounds (small oxides, carbonyls, Cp compounds and three monofluorides), ωB97M-V is off by a mean of 0.22 eV (2.9%), which passes the limit of 5% that was set beforehand, as do its trends. It had no case like this one, so this counts as unchecked.", "On 36 measured adiabatic electron affinities of transition metals' compounds (mostly oxides and carbonyls, with only two halides), ωB97M-V is off by a mean of 0.20 eV (9.8%), which passes the limit of 12% that was set beforehand, as do its trends. It had no case like this one, so this counts as unchecked.", "On 14 measured vertical detachment energies (two thirds of them of metal halides' closed-shell anions), ωB97M-V is off by a mean of 0.13 eV (2.7%), but that is too few to judge. It gave no value for 1 more. Its mean signed error is -2.0%, and its largest is 0.22 eV. Its differences between related molecules are 17% off, and 5 of the 5 that are clearly not zero have the right sign. The other methods' mean errors are PBE0-D3(BJ) 11.1% on 14, r²SCAN-D4 15.0% on 14, B2GP-PLYP-D3(BJ) 5.4% on 14, CCSD(T) 1.2% on 14.", "On 16 measured thresholds of dissociative ionisation (of halomethanes, three hydrides and three carbonyls), ωB97M-V is off by a mean of 0.25 eV (2.1%), which passes the limit of 3% that was set beforehand, as do its trends. It had no case like this one, so this counts as unchecked.", "Vertical affinities and the other thresholds have no check of their own."], "check_of_the_search": "120 of these molecules, of up to 25 atoms, were drawn at random and calculated again from other starts, with twice the search. Of 63 main-group ones, 59 kept their ionisation energies and adiabatic affinity within 0.05 eV (about 0.5% of an ionisation energy), and in 1 a value changed by over 0.2 eV or only one search found the ion. Of 57 with a transition metal, 54 kept their ionisation energies and adiabatic affinity within 0.05 eV (about 0.5% of an ionisation energy), and in none a value changed by over 0.2 eV or only one search found the ion.", "check_in_a_second_code": "Psi4 1.11 repeated ωB97M-V's single points for 56 small molecules drawn at random, from its own first guess and with no search for the electronic state. Of 99 adiabatic ionisation energies and affinities, 88 agree within 0.02 eV (about 0.2% of an ionisation energy, or 1% of an affinity), and 9 differ by over 0.1 eV. In 8 of those Psi4's total energies are the higher, as they would be if it stopped in a higher state. The median difference is 0.3 meV. ", "ionisation": {"vertical_ionisation_energy": {"eV": {"ωB97M-V": 10.22, "PBE0-D3(BJ)": 9.78, "r²SCAN-D4": 9.41, "B2GP-PLYP-D3(BJ)": 10.17, "CCSD(T)": 10.39}, "agreement": "They agree on its sign, and span 0.98 eV (10% of ωB97M-V's).", "of_which_eV": {"spin–orbit": 0.0}}, "adiabatic_ionisation_energy": {"eV": {"ωB97M-V": 9.18, "PBE0-D3(BJ)": 9.01, "r²SCAN-D4": 8.86, "B2GP-PLYP-D3(BJ)": 9.14, "CCSD(T)": 9.29}, "agreement": "They agree on its sign, and span 0.43 eV (5% of ωB97M-V's).", "of_which_eV": {"zero-point": -0.05, "spin–orbit": 0.0}}, "the_ion's_relaxation_from_the_neutral's_structure_in_ωB97M-V_eV": -0.98, "the_orbital_that_is_emptied_in_ωB97M-V": {"percent_on": {"C 2p": 49, "O 2p": 29, "Si 3p": 6, "H 1s": 5}, "rms_radius_Å": 2.1, "without_that_electron_it_is_a": "doublet"}}, "attachment": {"vertical_electron_affinity": {"eV": {"ωB97M-V": 0.95, "PBE0-D3(BJ)": 1.1, "r²SCAN-D4": 1.16, "B2GP-PLYP-D3(BJ)": 1.05, "CCSD(T)": 1.07}, "agreement": "They agree on its sign, and span 0.21 eV (22% of ωB97M-V's).", "of_which_eV": {"spin–orbit": 0.0}}, "adiabatic_electron_affinity": {"eV": {"ωB97M-V": 1.11, "PBE0-D3(BJ)": 1.23, "r²SCAN-D4": 1.27, "B2GP-PLYP-D3(BJ)": 1.21}, "agreement": "They agree on its sign, and span 0.16 eV (14% of ωB97M-V's).", "no_value": {"CCSD(T)": "Its run crashed, or ran out of time or memory."}, "of_which_eV": {"zero-point": 0.01, "spin–orbit": 0.0}}, "anion's_vertical_detachment_energy": {"eV": {"ωB97M-V": 1.39, "PBE0-D3(BJ)": 1.5, "r²SCAN-D4": 1.5, "B2GP-PLYP-D3(BJ)": 1.48}, "agreement": "They agree on its sign, and span 0.11 eV (8% of ωB97M-V's).", "no_value": {"CCSD(T)": "Its run crashed, or ran out of time or memory."}, "of_which_eV": {"spin–orbit": 0.0}}, "the_ion's_relaxation_from_the_neutral's_structure_in_ωB97M-V_eV": -0.15, "the_extra_electron's_orbital_in_the_relaxed_anion_in_ωB97M-V": {"percent_on": {"Y 5s": 47, "Y 4d": 28, "beyond the free atoms' filled and partly filled shells": 22}, "rms_radius_Å": 2.2, "without_that_electron_it_is_a": "singlet"}}, "breaking": {"a_threshold_is": "The least energy that an electron has to bring, for two parts at rest in their lowest forms. An ion can appear later than that, since no barrier or rate of breaking is calculated, and attachment happens only at the molecule's resonances, which aren't calculated either. A negative threshold means that the step gives out energy. To break a bond into neutrals or an ion pair, an electron usually has to excite the molecule first, which can take several eV more than the energy given. Only the breaks that are listed were calculated, and another, such as one within a ligand or the loss of H2 or HX, may need less.", "breaks": [{"parts": [{"species": "YCl(OSiMe3)", "name": "chloro(trimethylsiloxo)yttrium", "spins": {"YCl(OSiMe3)": "doublet"}, "notes": ["Its ions weren't calculated here."]}, {"species": "Cl", "name": "chlorine atom", "spins": {"Cl": "doublet", "Cl⁺": "triplet", "Cl⁻": "singlet"}, "in_ωB97M-V_eV": {"adiabatic ionisation energy": 12.99, "adiabatic electron affinity": 3.59}}], "thresholds": [{"bond dissociation energy at 0 K": "YCl2(OSiMe3) → YCl(OSiMe3) + Cl", "eV": {"ωB97M-V": 5.36, "PBE0-D3(BJ)": 5.21, "r²SCAN-D4": 5.29, "B2GP-PLYP-D3(BJ)": 5.23, "CCSD(T)": 5.3}, "agreement": "They agree on its sign, and span 0.15 eV (3% of ωB97M-V's).", "of_which_eV": {"zero-point": -0.03, "spin–orbit": -0.04}}, {"dissociative ionisation": "e⁻ + YCl2(OSiMe3) → YCl(OSiMe3) + Cl⁺ + 2 e⁻", "eV": {"ωB97M-V": 18.35, "PBE0-D3(BJ)": 18.19, "r²SCAN-D4": 18.31, "B2GP-PLYP-D3(BJ)": 18.12, "CCSD(T)": 18.2}, "agreement": "They agree on its sign, and span 0.23 eV (1% of ωB97M-V's).", "of_which_eV": {"zero-point": -0.03, "spin–orbit": -0.01}, "dissociation_energy_of_YCl2(OSiMe3)⁺_into_these_in_ωB97M-V_eV": 9.17}, {"dissociative attachment": "e⁻ + YCl2(OSiMe3) → YCl(OSiMe3) + Cl⁻", "eV": {"ωB97M-V": 1.78, "PBE0-D3(BJ)": 1.69, "r²SCAN-D4": 1.71, "B2GP-PLYP-D3(BJ)": 1.72, "CCSD(T)": 1.78}, "agreement": "They agree on its sign, and span 0.09 eV (5% of ωB97M-V's).", "of_which_eV": {"zero-point": -0.03, "spin–orbit": 0.0}, "dissociation_energy_of_YCl2(OSiMe3)⁻_into_these_in_ωB97M-V_eV": 2.89}]}, {"parts": [{"species": "YCl2", "name": "yttrium dichloride", "spins": {"YCl2": "doublet", "YCl2⁺": "singlet", "YCl2⁻": "singlet"}, "in_ωB97M-V_eV": {"adiabatic ionisation energy": 6.56, "adiabatic electron affinity": 1.59}}, {"species": "OSiMe3", "name": "trimethylsiloxyl radical", "spins": {"OSiMe3": "doublet", "OSiMe3⁺": "singlet", "OSiMe3⁻": "singlet"}, "in_ωB97M-V_eV": {"adiabatic ionisation energy, to OSiMe3⁺ (rearranged)": 5.95, "adiabatic electron affinity": 2.89}, "notes": ["OSiMe3⁺ has 1 stretched or broken Si–C bond (2.78 Å) and 1 new C–O contact at a bonding distance (1.45 Å).", "In the search's def2-SVP, the lowest form with the neutral's bonds is a triplet 3.8 eV higher, which may not be a minimum."]}], "thresholds": [{"bond dissociation energy at 0 K": "YCl2(OSiMe3) → YCl2 + OSiMe3", "eV": {"ωB97M-V": 5.84, "PBE0-D3(BJ)": 5.63, "r²SCAN-D4": 5.64, "B2GP-PLYP-D3(BJ)": 5.87, "CCSD(T)": 5.96}, "agreement": "They agree on its sign, and span 0.33 eV (6% of ωB97M-V's).", "of_which_eV": {"zero-point": -0.06, "spin–orbit": 0.0}}, {"dissociative ionisation": "e⁻ + YCl2(OSiMe3) → YCl2⁺ + OSiMe3 + 2 e⁻", "eV": {"ωB97M-V": 12.4, "PBE0-D3(BJ)": 12.21, "r²SCAN-D4": 12.16, "B2GP-PLYP-D3(BJ)": 12.49, "CCSD(T)": 12.6}, "agreement": "They agree on its sign, and span 0.44 eV (4% of ωB97M-V's).", "of_which_eV": {"zero-point": -0.05, "spin–orbit": 0.0}, "dissociation_energy_of_YCl2(OSiMe3)⁺_into_these_in_ωB97M-V_eV": 3.22}, {"dissociative ionisation": "e⁻ + YCl2(OSiMe3) → YCl2 + OSiMe3⁺ (rearranged) + 2 e⁻", "eV": {"ωB97M-V": 11.79, "PBE0-D3(BJ)": 11.67, "r²SCAN-D4": 11.78, "B2GP-PLYP-D3(BJ)": 11.76, "CCSD(T)": 11.96}, "agreement": "They agree on its sign, and span 0.29 eV (2% of ωB97M-V's).", "of_which_eV": {"zero-point": 0.04, "spin–orbit": 0.0}, "dissociation_energy_of_YCl2(OSiMe3)⁺_into_these_in_ωB97M-V_eV": 2.6}, {"dissociative attachment": "e⁻ + YCl2(OSiMe3) → YCl2⁻ + OSiMe3", "eV": {"ωB97M-V": 4.25, "PBE0-D3(BJ)": 4.27, "r²SCAN-D4": 4.45, "B2GP-PLYP-D3(BJ)": 4.34, "CCSD(T)": 4.32}, "agreement": "They agree on its sign, and span 0.20 eV (5% of ωB97M-V's).", "of_which_eV": {"zero-point": -0.07, "spin–orbit": 0.0}, "dissociation_energy_of_YCl2(OSiMe3)⁻_into_these_in_ωB97M-V_eV": 5.36}, {"dissociative attachment": "e⁻ + YCl2(OSiMe3) → YCl2 + OSiMe3⁻", "eV": {"ωB97M-V": 2.95, "PBE0-D3(BJ)": 2.9, "r²SCAN-D4": 2.87, "B2GP-PLYP-D3(BJ)": 2.9, "CCSD(T)": 2.91}, "agreement": "They agree on its sign, and span 0.08 eV (3% of ωB97M-V's).", "of_which_eV": {"zero-point": -0.09, "spin–orbit": 0.0}, "dissociation_energy_of_YCl2(OSiMe3)⁻_into_these_in_ωB97M-V_eV": 4.06}, {"ion pair": "e⁻ + YCl2(OSiMe3) → YCl2⁺ + OSiMe3⁻ + e⁻", "eV": {"ωB97M-V": 9.51, "PBE0-D3(BJ)": 9.47, "r²SCAN-D4": 9.39, "B2GP-PLYP-D3(BJ)": 9.53, "CCSD(T)": 9.55}, "agreement": "They agree on its sign, and span 0.16 eV (2% of ωB97M-V's).", "of_which_eV": {"zero-point": -0.07, "spin–orbit": 0.0}}]}], "notes": ["Some or all of the channels that give an ion of YCl(OSiMe3) are missing here, and they may need much less than those given."]}, "structures": [{"species": "YCl2(OSiMe3)", "spin": "singlet", "in_ωB97X-D3(BJ)": {"parts": [{"part": "Y", "count": 1, "Hirshfeld_charge_e": 0.93}, {"part": "Cl", "count": 2, "distances_Å": {"Y–Cl": 2.462}, "Hirshfeld_charge_e": -0.32}, {"part": "OSiMe3", "count": 1, "distances_Å": {"Y–O": 1.995}, "Hirshfeld_charge_e": -0.28}], "angles_degrees": {"Cl–Y–Cl": [124], "Cl–Y–O": [118]}, "zero_point_energy_eV": 3.197, "atoms_Å": "Y 0.000 0.000 0.000; Cl -0.175 2.360 0.682; Cl 1.804 -1.507 0.737; C -2.827 -3.111 -1.893; Si -2.549 -1.302 -2.261; C -4.129 -0.340 -2.006; C -1.938 -1.086 -4.014; O -1.398 -0.722 -1.227; H -1.896 -3.688 -2.020; H -3.586 -3.540 -2.569; H -3.179 -3.257 -0.859; H -4.922 -0.695 -2.684; H -4.497 -0.447 -0.972; H -3.974 0.734 -2.200; H -1.759 -0.023 -4.243; H -2.677 -1.465 -4.738; H -0.996 -1.635 -4.176"}}, {"species": "YCl2(OSiMe3)⁺", "spin": "doublet", "⟨S²⟩_in_ωB97M-V": 0.75, "starts_relaxed": {"by the learned potential": 26, "by DFT": 3}, "in_ωB97X-D3(BJ)": {"parts": [{"part": "Y", "count": 1, "Hirshfeld_charge_e": 0.99, "Hirshfeld_spin": 0.0}, {"part": "Cl", "count": 1, "distances_Å": {"Y–Cl": 2.419}, "Hirshfeld_charge_e": -0.25, "Hirshfeld_spin": 0.0}, {"part": "Cl", "count": 1, "distances_Å": {"Y–Cl": 2.402}, "Hirshfeld_charge_e": -0.25, "Hirshfeld_spin": 0.0}, {"part": "OSiMe3", "count": 1, "distances_Å": {"Y–O": 2.082}, "Hirshfeld_charge_e": 0.51, "Hirshfeld_spin": 0.99}], "angles_degrees": {"Cl–Y–Cl": [114], "Cl–Y–O": [100, 104]}, "zero_point_energy_eV": 3.143, "atoms_Å": "Y 0.000 0.000 0.000; Cl -0.393 2.349 -0.426; Cl 1.570 -1.027 -1.499; C -4.180 -1.928 -1.904; Si -2.728 -0.801 -1.894; C -3.765 1.138 -1.656; C -1.839 -0.461 -3.469; O -1.847 -0.772 -0.573; H -3.800 -2.953 -2.065; H -4.873 -1.690 -2.725; H -4.719 -1.912 -0.946; H -4.301 1.154 -2.612; H -4.350 0.924 -0.754; H -2.881 1.780 -1.546; H -1.205 0.436 -3.400; H -2.533 -0.352 -4.315; H -1.177 -1.323 -3.670"}}, {"species": "YCl2(OSiMe3)⁻", "spin": "doublet", "⟨S²⟩_in_ωB97M-V": 0.75, "starts_relaxed": {"by the learned potential": 26, "by DFT": 3}, "in_ωB97X-D3(BJ)": {"parts": [{"part": "Y", "count": 1, "Hirshfeld_charge_e": 0.23, "Hirshfeld_spin": 0.93}, {"part": "Cl", "count": 2, "distances_Å": {"Y–Cl": 2.522}, "Hirshfeld_charge_e": -0.39, "Hirshfeld_spin": 0.02}, {"part": "OSiMe3", "count": 1, "distances_Å": {"Y–O": 2.056}, "Hirshfeld_charge_e": -0.44, "Hirshfeld_spin": 0.03}], "angles_degrees": {"Cl–Y–Cl": [113], "Cl–Y–O": [107, 109]}, "zero_point_energy_eV": 3.183, "atoms_Å": "Y 0.000 0.000 0.000; Cl -0.501 2.163 -1.196; Cl 2.366 -0.805 -0.338; C -1.656 -3.997 -1.956; Si -1.876 -2.133 -2.059; C -3.708 -1.762 -2.257; C -0.974 -1.511 -3.585; O -1.297 -1.421 -0.726; H -0.588 -4.251 -1.856; H -2.049 -4.502 -2.855; H -2.182 -4.402 -1.075; H -4.130 -2.247 -3.153; H -4.270 -2.115 -1.376; H -3.869 -0.675 -2.345; H -1.087 -0.418 -3.681; H -1.358 -1.980 -4.507; H 0.105 -1.729 -3.512"}}], "run_times": ["ωB97X-D3(BJ) relaxations of a neutral species, with its vibrations, and its single points in four functionals and with spin–orbit coupling, and its ions at that structure, its Hartree–Fock orbitals and its dipole in small fields, in PySCF (17 atoms): 1,088 s on 8 vCPUs (Intel Xeon).", "CCSD(T) in a quadruple-zeta basis, in PySCF, 5 runs (16 to 17 atoms): 1,005 to 16,471 s each on 32 vCPUs (AMD EPYC, Intel Xeon).", "CCSD(T) in a quadruple-zeta basis, in PySCF, with no result as it ran out of memory, 2 runs: 7,840 to 8,213 s each on 32 vCPUs (Intel Xeon).", "CCSD(T) in a quadruple-zeta basis, in PySCF (17 atoms): 14,171 s on 60 vCPUs (Intel Xeon).", "search over the ions' shapes, conformers and spins, with the learned potential OrbMol-v2, 3 runs (3 to 17 atoms): 22 to 112 s each on 4 vCPUs (AMD EPYC).", "ωB97X-D3(BJ) relaxations of a cation, with its vibrations, and its single points in four functionals and with spin–orbit coupling, in PySCF (17 atoms): 2,368 s on 8 vCPUs (AMD EPYC).", "ωB97X-D3(BJ) relaxations of an anion, with its vibrations, and its single points in four functionals and with spin–orbit coupling, in PySCF (17 atoms): 2,344 s on 8 vCPUs (AMD EPYC).", "CCSD(T) in a quadruple-zeta basis, in PySCF, with no result as it passed its time limit: 21,604 s on 60 vCPUs (AMD EPYC).", "search over shapes, conformers and spins, with the learned potential OrbMol-v2 (16 atoms): 26 s on 4 vCPUs (AMD EPYC).", "ωB97X-D3(BJ) relaxations of a neutral species, with its vibrations, and its single points in four functionals and with spin–orbit coupling, in PySCF (16 atoms): 1,004 s on 8 vCPUs (AMD EPYC).", "ωB97X-D3(BJ) relaxations of a neutral species, with its vibrations, and its single points in four functionals and with spin–orbit coupling, and its ions at that structure, its Hartree–Fock orbitals and its dipole in small fields, in PySCF, 3 runs (1 to 14 atoms): 20 to 1,105 s each on 4 vCPUs (AMD EPYC).", "CCSD(T) in a quadruple-zeta basis, in PySCF, 3 runs (1 atoms): 6 to 10 s each on 4 vCPUs (AMD EPYC).", "ωB97X-D3(BJ) relaxations of a cation, with its vibrations, and its single points in four functionals and with spin–orbit coupling, in PySCF, 3 runs (1 to 14 atoms): 14 to 470 s each on 4 vCPUs (AMD EPYC).", "ωB97X-D3(BJ) relaxations of an anion, with its vibrations, and its single points in four functionals and with spin–orbit coupling, in PySCF, 3 runs (1 to 14 atoms): 13 to 505 s each on 4 vCPUs (AMD EPYC).", "CCSD(T) in a quadruple-zeta basis, in PySCF, 9 runs (3 to 14 atoms): 49 to 864 s each on 8 vCPUs (AMD EPYC)."]}